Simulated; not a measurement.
{"formula": "Pd3SnSb", "space_group": "Cm", "property": "orbital make-up of the electronic states", "method": {"name": "r²SCAN, with Löwdin's projections of the states", "program": "our DFT code", "known_error": "In our tests on 61 crystals, our DFT code and VASP agreed within 0.05 eV on a centre and 1 point on a share nine times in ten, but another choice of orbitals often changes a share by 10 to 60% of itself, and typically moves a centre by 0.1 eV, or by 0.3 for an early metal's d and 0.7 for a metal's p."}, "notes": ["Our DFT code projects the states on free atoms' orbitals, made orthogonal by Löwdin's method, and our own script averages over energy, so counts and shares are approximate.", "A shell's centre is the mean energy of the middle 80% of its filled states, over all its element's atoms, and its marks are the means around their 10% and 90% points. Its count includes its share of the bonds, so a formally empty shell has one too.", "Energies are from the Fermi level, and states are counted down to −12 eV, or −17 for Sn 5s, Sn 5p, Sb 5s and Sb 5p. A shell may have gaps between its marks, so its centre is a mean and needn't be a level. Weight in a distant band can pull a mark far out, and the centre too.", "Densities of states are of both spins, and are converged to about 5%, except beside narrow peaks and in dips. Those at the Fermi level are averaged over about 0.1 eV, so beside a steep edge they take in its tail.", "The rest of the states lies in shells that aren't named, such as most elements' outer s, or in no orbital, as between the atoms. Most metals' empty p shells aren't projected on, so their neighbours' counts and shares take in part of that weight.", "These states are calculated without spin–orbit coupling, which would split Sb 5p and Sn 5p."], "structure": {"cell": {"a": 7.982, "b": 4.318, "c": 5.571, "beta": 95.25}, "sites": [["Pd", "2a", 0, 0, 0], ["Pd", "2a", 0.077, 0, 0.5218], ["Pd", "2a", 0.3658, 0, 0.2545], ["Sn", "2a", 0.6905, 0, 0.2371], ["Sb", "2a", 0.3901, 0, 0.7423]], "relaxed_in": "r²SCAN", "starting_structure": "a calculated one from the Alexandria database"}, "values": {"filled_shells": {"Pd 4d": {"electrons_per_atom": 9.4, "centre_eV": -3.3, "lower_mark_eV": -5.2, "upper_mark_eV": -1.7}, "Sn 5s": {"electrons_per_atom": 1.4, "centre_eV": -7.99, "lower_mark_eV": -9.5, "upper_mark_eV": -2.2}, "Sn 5p": {"electrons_per_atom": 2.5, "centre_eV": -3.84, "lower_mark_eV": -6.3, "upper_mark_eV": -0.7}, "Sb 5s": {"electrons_per_atom": 1.6, "centre_eV": -9.82, "lower_mark_eV": -10.9, "upper_mark_eV": -3.7}, "Sb 5p": {"electrons_per_atom": 3.3, "centre_eV": -3.62, "lower_mark_eV": -5.9, "upper_mark_eV": -0.7}}, "states_at_the_fermi_level_per_eV_per_atom": 0.36, "mean_states_per_eV_per_atom_in_ranges_from_the_fermi_level": {"−1.5 to 0 eV": 0.51, "−0.3 to 0 eV": 0.36, "0 to 0.3 eV": 0.35, "0 to 1.5 eV": 0.37}, "shares_at_the_fermi_level_percent": {"Pd 4d": 39, "Sb 5p": 25, "Sn 5p": 21, "Sb 5s": 4, "Sn 5s": 4, "the rest": 8}, "states_at_the_fermi_level_per_eV_per_atom_of_its_element": {"Pd 4d": 0.23, "Sn 5s": 0.068, "Sn 5p": 0.37, "Sb 5s": 0.074, "Sb 5p": 0.45}}, "ground_state": {"method": "r²SCAN", "program": "our DFT code", "energy_above_hull_meV_per_atom": 78, "magnetic_order": "none"}, "notes_on_the_results": {"notes": ["Within 1.5 eV of the Fermi level the density of states, per eV and atom and averaged over about 0.1 eV, is highest (0.82) at −1.40 eV. Within 1.5 eV of the Fermi level it is lowest (0.26) at +1.45 eV."]}, "run_times": {"this_property": ["Our DFT code, r²SCAN single point with density of states (5 atoms, 567 k-points, 3,468-point k-mesh for the density of states): 36 s on 16 vCPUs (AMD EPYC)."]}}